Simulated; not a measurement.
{"formula": "LiSn2As2", "space_group": "R-3m", "property": "sound speeds, the Debye temperature, and rough estimates of the thermal conductivity", "method": {"name": "Christoffel's equation for sound, starting from the crystal as relaxed in MS2", "program": "VASP 6.6.1", "run_in": "MS2", "by_quantity": ["Debye temperature, longitudinal speed of sound, transverse speed of sound: MS2, from the elastic constants"], "in_general": "The elastic constants, from strained cells in the ground state's own method, give the speeds and the Debye temperature. Cahill's model gives the conductivity of a glass, and Slack's formula a rough one for the crystal, with no scattering calculated and the anharmonicity guessed from Poisson's ratio. In our test on 51 measured crystals, with r²SCAN's elastic constants, Slack's was typically off by a factor of 2.6, either way. The ground state's own program gives the stresses. Our own scripts fit the elastic constants to them, and apply the published formulas.", "caveats": ["MS2 has no long-range dispersion forces, so any speed that rests on contacts between neutral layers, chains or molecules is unsure.", "The real crystal has Sn in place of some of this Li. This is the ideal LiSn₂As₂."]}, "notes": ["MS2 has no long-range dispersion forces, so any speed that rests on contacts between neutral layers, chains or molecules is unsure."], "structure": {"cell": {"a": 3.995, "c": 25.35}, "sites": [["Li", "3a", 0, 0, 0], ["Sn", "6c", 0, 0, 0.2144], ["As", "6c", 0, 0, 0.3967]], "relaxed_in": "MS2", "starting_structure": "a calculated one, made by putting other elements into a structure from the Materials Project or the Crystallography Open Database and relaxing it with the learned potential PET-OMat"}, "values": {"longitudinal_sound_speed_of_a_polycrystal_in_km/s": 3.4, "shear_sound_speed_of_a_polycrystal_in_km/s": 1.9, "Debye_mean_of_the_sound_speeds_in_km/s": 2.06, "highest_sound_speed_in_any_direction_in_km/s": 4.05, "lowest_sound_speed_in_any_direction_in_km/s": 1.58, "acoustic_impedance_of_a_polycrystal_in_MRayl": 19.0, "Debye_temperature_from_the_elastic_constants_in_K": 215, "least_lattice_thermal_conductivity_at_300_K_by_Cahill's_model_in_W/(m_K)": 0.47, "lattice_thermal_conductivity_at_300_K_by_Slack's_formula_in_W/(m_K)": null}, "notes_on_the_results": {"notes": ["Sound, from the elastic constants by VASP's MS2: in a polycrystal 3.40 km/s lengthwise and 1.90 in shear, from a bulk modulus of 37.6 GPa, a shear modulus of 20.3 GPa and a density of 5.60 g/cm³. Its acoustic impedance is 19.0 MRayl.", "The three waves' speeds in km/s are 4.03, 2.33 and 1.58 along a; 2.71, 1.62 and 1.62 along c. Over all directions they range from 1.58 to 4.05.", "Debye temperature: 215 K, from a mean speed of 2.06 km/s, which is over the single crystal's directions and weights the slowest waves most.", "Cahill's model gives 0.47 W/(m K) at 300 K for the conductivity that its lattice would have as a glass, which is roughly the least that it could have.", "In MS2 it is a metal, whose electrons carry and scatter heat, so Slack's estimate is left out."]}, "run_times": {"this_calculation": ["The learned potential PET-OMat, finite-difference Hessian to precondition DFT's relaxation, 4 runs (5 atoms): 9 to 11 s each on 4 vCPUs (AMD EPYC), summing to 40 s.", "VASP, MS2 relaxation in a fixed cell for the elastic constants, 4 runs (5 atoms, 17×17×17 k-mesh, 4 steps): 61 to 86 min each on 32 vCPUs (AMD EPYC), summing to 4.9 h.", "Together these used 157 vCPU-hours."]}}